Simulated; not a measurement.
{"fragment": "MoO2(acac)2", "formula": "MoC10H14O6", "covered_by": "CO*, 16 in the cell, or 9.1 a nm²", "abbreviations": {"acac": "acetylacetonate, C5H7O2"}, "face": "Mo(110)", "about": "Part of a network of reactions for the thermal atomic layer deposition of Mo on itself. The slab was cut from the crystal at rev-vdW-DF2's lattice (a = 3.149 Å), and is 6.7 Å thick, with its lowest 50% of atoms held. In rev-vdW-DF2's tests of this slab with Cl, CO and an adatom, a finer k-mesh than the energies' moved an energy of adsorption by up to 0.03 eV (1.5%), a wider cell (where the site was the same) by 0.02 eV (0.8%), and more held layers by 0.02 eV (0.9%), where the percentages are of those energies' mean size. ", "method": "Plane-wave PAW DFT in our DFT code. rev-vdW-DF2 made the structures and vibrations, from starts that learned potentials proposed, and r²SCAN+rVV10, optB88-vdW and RPBE are single points on those structures. optB88-vdW is close kin to rev-vdW-DF2, so their agreement shows little. RPBE has no dispersion, so it binds large fragments too weakly, to the slab and to each other. A star marks what is adsorbed. Energies are electronic, with no zero-point energy unless they say so. PET-MAD ran with D3 dispersion. The slab is Mo100, with its lowest 50 atoms held, in a cell of 1.75 nm² by 27.5 Å, with a dipole correction. Its k-mesh is 2×2 shifted for structures and 3×3 for energies, which are extrapolated from a Gaussian smearing of 0.2 eV. Each energy had a search for lower electronic states. rev-vdW-DF2's also tested for a magnet, and the other methods have spin only where it found one. In a bond or a structure the slab's atoms are marked (s) and the layer's (l), and z is from the slab's highest atom under the layer alone. Atoms count as bonded within 1.22 times the sum of their covalent radii plus 0.1 Å, and hollows of different stacking aren't told apart. Wavenumbers are with the slab held still, so by the reduced mass the stretch of a bond to one of its atoms is too low, by up to about half where that atom is much the lighter. The layer is held still too, so the stretch of a heavy atom's bond to one of its light atoms can be several times too low. The layer's copies are spectators, and whatever the equation names is added to them. Every structure has that same count, which stay whole on the slab but are arranged anew, and its energy is taken against the layer alone, as its own search arranged it, which needn't be the lowest way. What is added can squeeze the spectators into the rest of a small cell, which can cost more than on a wide face at this coverage. Only a metal atom that is added, bare or in a complex, may bond to spectators, and not if one of its ligands is their like. Any other bond to one counts as another species, and so as another step. Whether such a layer would form, or last at a process's temperature, isn't tested here.", "the_layer_alone_in_rev-vdW-DF2": {"copies_by_their_bonds": {"C to 1 Mo": 5, "C to 3 Mo": 4, "C to 2 Mo": 3, "C to 2 Mo; O to 1 Mo": 2, "C to 3 Mo; O to 1 Mo": 1, "C to 4 Mo; O to 2 Mo": 1}}, "known_errors": ["Against 9 binding energies of H, O and small molecules on Ru, Rh and Ir, derived from measurements, the mean absolute error was 0.33 eV (29% of the mean size) in rev-vdW-DF2, 0.49 (43%) in r²SCAN+rVV10, 0.33 (29%) in optB88-vdW and 0.29 (25%) in RPBE. In rev-vdW-DF2, all of them were too strong. RPBE's error is mostly that of NH₃ and two alkanes, which it binds too weakly or not at all. In rev-vdW-DF2, 7 differences between them of over 0.2 eV (0.61 on average) were 25% off, and 100% had the right sign. So rev-vdW-DF2 missed our pass mark (0.2 eV and 25%, with differences under 50% off and 85% right in sign). Trends between faces are barely tested. No measured case had a halogen, a precursor or a large ligand, or was on Mo or a compound.", "In all 26 whole reactions that were checked against tabulated enthalpies (of metal halides, carbonyls and RuO₄), all four methods put the way from the gaseous precursor to the film too far uphill, by a mean 1.6 to 1.9 eV a molecule (47% to 57% of the mean size). Their spread doesn't show this error, and how it's shared among the steps is unknown.", "That check is of clean faces. Among spectators only two values were checked, water's binding among O on Ru and CO's barrier to burning among O on Rh (with 0.44 of a layer, against the measured 0.5), and the mean absolute error was 0.18 eV (20% of the mean size) in rev-vdW-DF2, 0.33 (37%) in r²SCAN+rVV10, 0.18 (21%) in optB88-vdW and 0.27 (30%) in RPBE. These are too few for a pass.", "A lower arrangement may exist. A fragment that is no step's reactant has seldom had such a start.", "Of 161 random states and tops on covered faces, a search twice as long from another seed found one lower by over 0.1 eV for 29 (18%), by 1.12 eV at most, and only a higher one for 25. It found one for 1 of the 2 that had none.", "In 14 random cases with no spin in the narrower cells, VASP's r²SCAN+rVV10 gave the saddles' heights over their two ends within 0.008 eV of this program's on average (1.0% of their mean size), and 0.04 eV at worst."], "search": "The learned potential PET-MAD relaxed 56 starts, and then 48 changes to the lowest. The starts brought the free molecule down onto the layer or into a hole in it, or took its poses from the clean face, so a lower form may lie behind a barrier. Another learned potential relaxed the lowest again. DFT relaxed 4 of the proposed structures.", "reaction": "MoO2(acac)2(g) → MoO2(acac)2*", "its_energy_eV": {"covered": {"rev-vdW-DF2": -3.78, "r²SCAN+rVV10": -4.39, "optB88-vdW": -3.94, "signs": "differ, but only by RPBE's"}, "clean": {"rev-vdW-DF2": -6.0, "r²SCAN+rVV10": -6.67, "optB88-vdW": -5.95, "RPBE": -2.74}}, "rise_from_the_clean_face_eV": {"rev-vdW-DF2": 2.22, "r²SCAN+rVV10": 2.28, "optB88-vdW": 2.01, "signs": "agree"}, "entrance": "PET-MAD pressed the molecule through the layer onto the slab and lifted it off in several ways, and DFT relaxed only the highest point of the lowest one or two, with the height of its centre held and springs that keep its bonds from stretching far, which can raise it. A point whose layer then moved by over 0.8 Å is passed over, so the easiest way in may be lower. It lay 5.1 Å from the slab, and at -0.52 eV against the free molecule in rev-vdW-DF2. So no clear barrier over the gas was seen, but the potential may hide one further in. The layer moved by up to 0.4 Å in that relaxation, so a point further in may lie higher.", "in_rev-vdW-DF2": {"bonded": "Mo to 2 Mo; O to 1 Mo; O to 3 Mo (×2)", "bonded_on_the_clean_face": "Mo to 4 Mo; C to 1 Mo (×2); C to 3 Mo; H to 1 Mo; O to 1 Mo; O to 3 Mo (×2)", "bonds_to_the_slab_Å": {"Mo1–Mo(s)": [2.52, 3.42], "O15–Mo(s)": [2.29], "O30–Mo(s)": [2.04, 2.1, 2.11], "O31–Mo(s)": [2.02, 2.09, 2.17]}, "own_bonds_Å": {"C2–C6": 1.49, "Mo1–O7": 2.04, "C6–O7": 1.28, "C6–C8": 1.42, "C8–C10": 1.38, "C10–C11": 1.47, "Mo1–O15": 2.04, "C10–O15": 1.34, "C16–C20": 1.49, "Mo1–O21": 2.04, "C20–O21": 1.29, "C20–C22": 1.4, "C22–C24": 1.4, "C24–C25": 1.49, "Mo1–O29": 1.97, "C24–O29": 1.31, "Mo1–O30": 2.12, "Mo1–O31": 2.12}, "bader_charge_e": -1.07, "bader_charges_e": {"Mo1": 1.96, "C2": 0.02, "C6": 0.77, "O7": -1.09, "C8": 0.0, "C10": 0.6, "C11": 0.03, "O15": -1.15, "C16": 0.02, "C20": 0.72, "O21": -1.11, "C22": -0.02, "C24": 0.69, "C25": 0.03, "O29": -1.08, "O30": -1.09, "O31": -1.09}, "work_function_eV": {"the_layer_alone": 6.41, "with_it": 4.59}, "wavenumbers_cm-1": "51 58 65 73 85 88 112 114 128 131 139 163 167 173 176 195 216 237 244 259 274 282 304 325 345 362 392 419 429 456 462 468 485 505 509 521 527 573 597 624 637 659 680 778 786 903 933 937 944 987 998 1000 1003 1009 1011 1014 1020 1160 1169 1251 1280 1313 1325 1335 1344 1348 1350 1384 1396 1407 1412 1414 1414 1423 1431 1465 1488 1527 1558 2933 2948 2951 2961 2984 3006 3008 3025 3056 3061 3070 3070 3112 3123", "to_the_nearest_spectators_Å": ["H13–O(l) 2.49", "H5–O(l) 2.58", "H19–O(l) 2.66"]}, "doubts": ["Some of these results are doubtful; see the notes after them."], "notes_on_the_results": {"doubts": ["In rev-vdW-DF2 1 of 4 starts of MoO2(acac)2* on the clean face didn't stay as they were. The lowest of those became MoO(acac)2* + O*, 0.04 eV below the given state, which may be short-lived."]}, "run_times": ["a search for a fragment's layers with the learned potential PET-MAD (166 atoms): 9,360 s on 16 vCPUs (AMD EPYC).", "anneals by molecular dynamics, and relaxations with a learned potential, and not DFT (132 atoms): 78 s on one shared H100.", "relaxations with a learned potential, and not DFT, 2 runs (132 to 163 atoms): 2 to 3 s each on one shared H100.", "rev-vdW-DF2 relaxation of a slab in our DFT code, 8 runs (132 to 163 atoms): 332 to 3,642 s each on 16 vCPUs (AMD EPYC, Intel Xeon).", "rev-vdW-DF2 single point on a slab in our DFT code, with a search for lower electronic states, 3 runs (132 atoms): 164 to 453 s each on 16 vCPUs (AMD EPYC, Intel Xeon).", "a search for a fragment's poses with the learned potential PET-MAD (131 atoms): 2,301 s on 16 vCPUs (AMD EPYC).", "a search for a fragment's poses among spectators with the learned potential PET-MAD (163 atoms): 2,706 s on 16 vCPUs (AMD EPYC).", "a run of our DFT code that needed more memory, 5 runs (132 to 163 atoms): 203 to 541 s each on 16 vCPUs (AMD EPYC, Intel Xeon).", "rev-vdW-DF2 single point on a slab in our DFT code, with a search for lower electronic states, 5 runs (132 to 163 atoms): 330 to 1,333 s each on 32 vCPUs (AMD EPYC, Intel Xeon).", "r²SCAN+rVV10 single point on a slab in our DFT code, with a search for lower electronic states, 4 runs (132 to 163 atoms): 353 to 971 s each on 16 vCPUs (AMD EPYC, Intel Xeon).", "optB88-vdW single point on a slab in our DFT code, with a search for lower electronic states, 4 runs (132 to 163 atoms): 178 to 277 s each on 16 vCPUs (AMD EPYC, Intel Xeon).", "RPBE single point on a slab in our DFT code, with a search for lower electronic states, 4 runs (132 to 163 atoms): 156 to 412 s each on 16 vCPUs (AMD EPYC, Intel Xeon).", "rev-vdW-DF2 force constants of an adsorbate by finite differences in our DFT code, 6 runs (163 atoms): 1,418 to 2,524 s each on 16 vCPUs (AMD EPYC, Intel Xeon).", "rev-vdW-DF2 relaxation with a molecule's height held in our DFT code, with the learned potential PET-MAD choosing the steps, 2 runs (163 atoms): 897 to 1,263 s each on 16 vCPUs (Intel Xeon)."]}